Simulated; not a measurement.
{"formula": "TmPd2In", "space_group": "Fm-3m", "property": "orbital make-up of the electronic states", "method": {"name": "r²SCAN, with Löwdin's projections of the states", "program": "our DFT code", "known_error": "In our tests on 61 crystals, our DFT code and VASP agreed within 0.05 eV on a centre and 1 point on a share nine times in ten, but another choice of orbitals often changes a share by 10 to 60% of itself, and typically moves a centre by 0.1 eV, or by 0.3 for an early metal's d and 0.7 for a metal's p."}, "notes": ["Our DFT code projects the states on free atoms' orbitals, made orthogonal by Löwdin's method, and our own script averages over energy, so counts and shares are approximate.", "A shell's centre is the mean energy of the middle 80% of its filled states, over all its element's atoms, and its marks are the means around their 10% and 90% points. Its count includes its share of the bonds, so a formally empty shell has one too.", "Energies are from the Fermi level, and states are counted down to −12 eV, or −17 for Tm 5d, In 5s and In 5p. A shell may have gaps between its marks, so its centre is a mean and needn't be a level. Weight in a distant band can pull a mark far out, and the centre too.", "Densities of states are of both spins, and are converged to about 5%, except beside narrow peaks and in dips. Those at the Fermi level are averaged over about 0.1 eV, so beside a steep edge they take in its tail.", "The rest of the states lies in shells that aren't named, such as most elements' outer s, or in no orbital, as between the atoms. Most metals' empty p shells aren't projected on, so their neighbours' counts and shares take in part of that weight.", "The d shell of Tm is wide enough to take in part of the neighbours' states, so its weight in the filled states and at the Fermi level can be too high.", "These states are calculated without spin–orbit coupling, which would split In 5p.", "The remaining notes are on the crystal's structure and ground state.", "Tm is calculated as trivalent, with its 4f electrons held in the core, so their moment and levels are left out. Its PAW file is pslibrary's, regenerated with an added f projector that was set by agreement with VASP."], "caution": "The crystal's structure or ground state is in some doubt; see the notes after the results.", "values": {"filled_shells": {"Tm 5d": {"electrons_per_atom": 2.0, "centre_eV": -2.93, "lower_mark_eV": -6.0, "upper_mark_eV": -0.4}, "Pd 4d": {"electrons_per_atom": 9.3, "centre_eV": -3.29, "lower_mark_eV": -4.4, "upper_mark_eV": -2.1}, "In 5s": {"electrons_per_atom": 1.1, "centre_eV": -6.14, "lower_mark_eV": -7.7, "upper_mark_eV": -1.6}, "In 5p": {"electrons_per_atom": 2.3, "centre_eV": -2.82, "lower_mark_eV": -5.0, "upper_mark_eV": -0.4}}, "states_at_the_fermi_level_per_eV_per_atom": 0.45, "mean_states_per_eV_per_atom_in_ranges_from_the_fermi_level": {"−1.5 to 0 eV": 0.44, "−0.3 to 0 eV": 0.48, "0 to 0.3 eV": 0.44, "0 to 1.5 eV": 0.39}, "shares_at_the_fermi_level_percent": {"In 5p": 31, "Tm 5d": 31, "Pd 4d": 24, "In 5s": 3, "the rest": 11}, "states_at_the_fermi_level_per_eV_per_atom_of_its_element": {"Tm 5d": 0.55, "Pd 4d": 0.22, "In 5s": 0.047, "In 5p": 0.56}}, "structure": {"cell": {"a": 6.678}, "sites": [["Tm", "4a", 0, 0, 0], ["Pd", "8c", 0.25, 0.25, 0.25], ["In", "4b", 0.5, 0.5, 0.5]], "relaxed_in": "r²SCAN", "starting_structure": "a calculated one from the Materials Project"}, "ground_state": {"method": "r²SCAN", "program": "our DFT code", "energy_above_hull_meV_per_atom": 0, "magnetic_order_without_4f_moments": "none"}, "notes_on_the_results": {"notes": ["Within 1.5 eV of the Fermi level the density of states, per eV and atom and averaged over about 0.1 eV, is highest (0.68) at −0.85 eV. It stays above half of that from −1.03 to +1.13 eV. Within 1.5 eV of the Fermi level it is lowest (0.18) at −1.25 eV.", "The remaining notes are on the crystal's structure and ground state.", "Learned potentials relaxed some other structures of this formula and put them higher, and DFT didn't calculate them, so one may still be lower."]}, "run_times": {"this_property": ["Our DFT code, r²SCAN single point with density of states (4 atoms, 9×9×9 k-mesh, 17×17×17 k-mesh for the density of states): 9 s on 4 vCPUs (AMD EPYC)."]}}